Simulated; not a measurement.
{"formula": "BaB4O6F2", "space_group": "P2_1/c", "property": "elastic stiffness", "method": {"name": "r²SCAN, from the stresses under strains of about 1% with the atoms relaxed, at 0 K", "program": "dft", "known_error": "In our tests of r²SCAN on semiconductors and insulators without moments, the bulk modulus was typically 6% from the measured one (167 crystals), and the shear modulus 4%, mostly too high (57)."}, "notes": ["The constants are the independent ones, in Voigt's notation, with x along a and y in the plane of a and b.", "The first three moduli are a polycrystal's, as Hill's means of Reuss's and Voigt's bounds, and they give the sound speeds and the Debye temperature. The hydrostatic bulk modulus is a single crystal's, in the limit of zero pressure. The minimum conductivity is Cahill's estimate of what vibrations alone would carry in the same solid fully disordered, at high temperature, and isn't the crystal's.", "An elastically stable crystal can still have unstable vibrations.", "The remaining notes are on the crystal's structure and ground state.", "The gap in r²SCAN is typically 20 to 30% too narrow, by our tests."], "caution": "Some of these results are doubtful; see the notes after them.", "values": {"bulk_modulus_GPa": 49.5, "shear_modulus_GPa": 31.3, "young_modulus_GPa": 77.5, "poisson_ratio": 0.24, "elastically_stable": true, "elastic_constants_GPa": {"C11": 185, "C12": 17.7, "C13": 25.9, "C22": 45.6, "C23": 18.1, "C33": 191, "C44": 12.1, "C55": 72.6, "C66": 10.0, "C15": 13.0, "C25": 2.9, "C35": 23.9, "C46": 1.9}, "density_g_per_cm3": 3.58, "hydrostatic_bulk_modulus_GPa": 38.4, "bulk_modulus_bounds_GPa": [38.4, 60.6], "shear_modulus_bounds_GPa": [19.6, 42.9], "universal_anisotropy_index": 6.5, "bulk_over_shear_modulus": 1.58, "young_moduli_along_x_y_z_GPa": [175, 42.6, 175], "linear_compressibilities_along_x_y_z_per_TPa": [3.24, 19.5, 3.25], "longitudinal_sound_speed_km_per_s": 5.05, "transverse_sound_speed_km_per_s": 2.96, "mean_sound_speed_km_per_s": 3.28, "debye_temperature_K": 436, "minimum_lattice_thermal_conductivity_W_per_m_K": 1.2}, "structure": {"cell": {"a": 6.647, "b": 7.743, "c": 13.03, "beta": 119.45}, "sites": [["Ba", "4e", 0.185, 0.1354, 0.2239], ["B", "4e", 0.1195, 0.2144, 0.945], ["B", "4e", 0.1939, 0.6805, 0.0222], ["B", "4e", 0.2617, 0.6813, 0.2236], ["B", "4e", 0.4629, 0.7164, 0.9369], ["O", "4e", 0.0366, 0.2032, 0.5177], ["O", "4e", 0.0568, 0.7129, 0.6781], ["O", "4e", 0.2562, 0.6838, 0.9353], ["O", "4e", 0.3332, 0.2076, 0.4604], ["O", "4e", 0.3467, 0.6631, 0.1389], ["O", "4e", 0.4543, 0.7498, 0.8317], ["F", "4e", 0.1753, 0.0369, 0.9833], ["F", "4e", 0.2066, 0.5116, 0.2498]], "relaxed_in": "r²SCAN", "starting_structure": "a calculated one from the Open Quantum Materials Database"}, "ground_state": {"method": "r²SCAN", "program": "dft", "energy_above_hull_meV_per_atom": 0, "magnetic_order": "none"}, "notes_on_the_results": {"notes": ["The crystal is so anisotropic that its polycrystal's moduli are only a rough guide."]}, "run_times": {"this_property": ["r²SCAN relaxation in a fixed cell for the elastic constants, 9 runs (52 atoms, 36 k-points): from 14 s (3 steps) to 1.8 min (7 steps) on 16 vCPUs, summing to 8.7 min."]}}